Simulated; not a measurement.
{"formula": "AgInS2", "space_group": "I-42d", "property": "Seebeck coefficient against doping and temperature", "of": {"carriers": "electrons"}, "method": {"name": "Boltzmann equation at a constant relaxation time, on r²SCAN's bands with spin–orbit coupling", "program": "The DFT code and BoltzTraP2 26.3.1", "known_error": "In our tests on 18 doped crystals with gaps under 1 eV in r²SCAN, it missed 76 measured coefficients by 24 μV/K in the median, and nine in ten by under 100."}, "notes": ["BoltzTraP2 interpolated the bands from 130 k-points that symmetry leaves distinct, and misses further points near the edges by about 1 meV.", "Each mass is that of one parabolic band with as many electrons and the same conductivity or Seebeck coefficient. Those are of the electrons alone, and count the undoped crystal's own among them.", "The values without an axis are for grains of all orientations side by side.", "While one sign of carrier conducts, the coefficient depends on how the relaxation time changes with energy, and not on its length. The second set of values has scattering in proportion to the density of states, which in doped crystals missed measurements by more, nearly always falling short, and sometimes had the wrong sign.", "The highest power factor is sought among the dopings of 10¹⁷ to 10²¹ per cm³ that give the coefficient the carriers' own sign, and leave the Fermi level within 0.5 eV of the gap.", "Doping only moves the Fermi level in the static crystal's bands, which is crude at 10²¹ per cm³. Phonon drag and polarons are left out, and whether the crystal can be so doped or so heated isn't calculated.", "The remaining notes are on the crystal's structure and ground state.", "r²SCAN puts Cu's and Ag's filled d levels too high, so such a compound's gap is typically 0.6 to 1.1 eV too narrow, and can close."], "caution": "Some of these results are doubtful; see the notes after them.", "structure": {"cell": {"a": 5.898, "c": 11.327}, "sites": [["Ag", "4a", 0, 0, 0], ["In", "4b", 0, 0, 0.5], ["S", "8d", 0.2619, 0.25, 0.125]], "relaxed_in": "r²SCAN", "starting_structure": "a measured one from the Crystallography Open Database"}, "values": {"net_doping_per_cm3": [1e+18, 1e+19, 1e+20, 1e+21], "seebeck_coefficient_microvolt_per_K": {"300 K": [-243, -89, -26, null], "600 K": [-336, -158, -53, null], "900 K": [-380, -209, -78, null]}, "seebeck_coefficient_with_scattering_by_density_of_states_microvolt_per_K": {"300 K": [-190, -50, -5, null], "600 K": [-275, -102, -12, null], "900 K": [-323, -144, -23, null]}, "seebeck_coefficient_by_axis_microvolt_per_K": {"a": {"300 K": [-243, -90, -26, null], "600 K": [-337, -158, -53, null], "900 K": [-381, -210, -79, null]}, "c": {"300 K": [-242, -88, -26, null], "600 K": [-335, -157, -52, null], "900 K": [-379, -208, -78, null]}}, "conductivity_over_relaxation_time_1e18_per_ohm_m_s": {"300 K": [0.19, 1.7, 11, null], "600 K": [0.17, 1.6, 11, null], "900 K": [0.16, 1.4, 10, null]}, "conductivity_over_relaxation_time_by_axis_1e18_per_ohm_m_s": {"a": {"300 K": [0.18, 1.6, 11, null], "600 K": [0.16, 1.5, 11, null], "900 K": [0.16, 1.4, 10, null]}, "c": {"300 K": [0.2, 1.8, 12, null], "600 K": [0.18, 1.6, 11, null], "900 K": [0.17, 1.5, 11, null]}}, "undoped_seebeck_coefficient_microvolt_per_K": {"600 K": -515, "900 K": -352}, "undoped_seebeck_coefficient_with_scattering_by_density_of_states_microvolt_per_K": {"600 K": -675, "900 K": -438}, "undoped_seebeck_coefficient_by_axis_microvolt_per_K": {"a": {"600 K": -524, "900 K": -353}, "c": {"600 K": -499, "900 K": -351}}, "undoped_conductivity_over_relaxation_time_1e18_per_ohm_m_s": {"600 K": 0.0016, "900 K": 0.045}, "undoped_conductivity_over_relaxation_time_by_axis_1e18_per_ohm_m_s": {"a": {"600 K": 0.0016, "900 K": 0.044}, "c": {"600 K": 0.0017, "900 K": 0.047}}, "undoped_carriers_of_each_sign_per_cm3": {"600 K": 8300000000000000.0, "900 K": 2.6e+17}, "fermi_level_above_the_conduction_band_bottom_eV": {"300 K": [0.0, 0.11, 0.41, null], "600 K": [-0.07, 0.08, 0.4, null], "900 K": [-0.16, 0.04, 0.38, null]}, "conductivity_mass_in_electron_masses": {"300 K": [0.15, 0.17, 0.26, null], "600 K": [0.17, 0.18, 0.26, null], "900 K": [0.19, 0.2, 0.27, null]}, "seebeck_mass_in_electron_masses": {"300 K": [0.14, 0.15, 0.19, null], "600 K": [0.15, 0.15, 0.19, null], "900 K": [0.16, 0.16, 0.2, null]}, "highest_power_factor_over_relaxation_time_1e10_W_per_m_K2_s": {"300 K": 1.4, "600 K": 3.9, "900 K": 7.1}, "doping_at_that_power_factor_per_cm3": {"300 K": 4e+18, "600 K": 1e+19, "900 K": 3e+19}, "seebeck_coefficient_at_that_power_factor_microvolt_per_K": {"300 K": -136, "600 K": -134, "900 K": -132}, "gap_of_these_bands_eV": 0.81}, "ground_state": {"method": "r²SCAN", "program": "dft", "energy_above_hull_meV_per_atom": 0, "magnetic_order": "none"}, "notes_on_the_results": {"notes": ["The undoped crystal's own electrons and holes change the coefficient by 10 μV/K or more up to 10¹⁸ per cm³ at 900 K, and the second set's often at heavier doping and lower temperature too. Those values hang on the gap, and on giving electrons and holes the same relaxation time. r²SCAN usually makes a gap too narrow. HSE06 gives these bands a gap of 1.48 eV.", "The bands have a gap of 0.81 eV, against a gap of 0.82 eV without spin–orbit coupling.", "Within 0.3 eV of their bottom, the conduction bands have minima at Γ (one valley).", "The undoped values hang on the gap, and the coefficient above all on the assumption that electrons and holes have the same relaxation time. At 600 K they hold only for a perfect crystal, since a real one's defects can outnumber so few carriers. At 300 K the gap is too wide for the sums to give them.", "A null Seebeck coefficient at one doping is where the Fermi level would lie over 0.5 eV beyond the gap, which wasn't calculated."]}, "run_times": {"this_property": ["r²SCAN+SOC single point with band energies, 4 runs (8 atoms, 5×5×5 k-mesh): from 14 s (bands at 27 k-points) to 47 s (bands at 74 k-points) on 16 vCPUs, summing to 1.7 min.", "BoltzTraP2, band interpolation and Boltzmann transport (8 atoms, 10 bands, 130 irreducible k-points): 9 s on 4 vCPUs (Intel Xeon).", "BoltzTraP2, band interpolation and search for valleys (8 atoms, 10 bands, 130 irreducible k-points): 8 s on 4 vCPUs (Intel Xeon).", "Together these used 29 vCPU-minutes."]}}